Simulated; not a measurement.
{"formula": "CuAs2O4", "space_group": "P4_2/mbc", "property": "relaxed structure and ground state", "method": {"name": "PBEsol", "program": "dft", "in_general": "The crystal is relaxed with density functional theory in a plane-wave PAW code, using PBEsol, a GGA functional, with spin. DFT starts from a learned potential's guess (PET-MAD or PET-OMat) where that lies near the starting structure, and from the starting structure too where the guess goes far. A few collinear magnetic orders are tried wherever a moment survives, and the relaxation keeps the starting symmetry unless such an order lowers it. All this is at 0 K, for perfectly ordered crystals, without zero-point energy, spin–orbit coupling, a Hubbard U or long-range dispersion forces."}, "structure": {"cell": {"a": 8.69, "c": 5.563}, "sites": [["Cu", "4d", 0, 0.5, 0.25], ["As", "8h", 0.1578, 0.2044, 0], ["O", "8g", 0.2049, 0.7049, 0.25], ["O", "8h", 0.1224, 0.4069, 0]], "relaxed_in": "PBEsol", "starting_structure": "a measured one from the Crystallography Open Database", "before_relaxation": {"space_group": "P4_2/mbc", "cell": {"a": 8.592, "c": 5.573}, "sites": [["Cu", "4d", 0, 0.5, 0.25], ["As", "8h", 0.1613, 0.2008, 0], ["O", "8g", 0.2034, 0.7034, 0.25], ["O", "8h", 0.1246, 0.4029, 0]]}}, "values": {"volume_Å3_per_atom": 15.0, "density_g_per_cm3": 4.39, "formation_energy_eV_per_atom": -1.017, "band_gap_eV": 0.89, "least_direct_gap_eV": 0.89, "magnetic_order": "antiferromagnetic", "net_spin_moment_μB_per_formula_unit": 0.0, "largest_atomic_spin_moment_μB": 0.61}, "measured": ["Measured at an unlisted temperature: a = 8.592 Å and c = 5.573 Å (Pertlik, Mineralogy and Petrology, 1975; COD 9009582). The relaxed volume is 2.1% larger. In the measured cell, the relaxed fractional coordinates put every atom within 0.05 Å of its measured place."], "notes_on_the_results": {"notes": ["Relaxed CuAs₂O₄: space group P4_2/mbc, 28 atoms in the primitive cell, 15.00 Å³ per atom, 4.39 g/cm³", "Neighbours: Cu has 6 O (4 at 1.93 and 2 at 2.52 Å). As has 3 O (1 at 1.79 and 2 at 1.83 Å) [AsO₃ trigonal pyramid]. O1 has 2 As at 1.83 Å (125° apart) and 1 Cu at 2.52 Å. O2 has 1 As at 1.79 Å and 2 Cu at 1.93 Å. The shortest Cu–Cu distance is 2.78 Å.", "Formation energy: −1.017 eV per atom, from fcc Cu (space group Fm-3m), grey As (space group R-3m) and O₂ molecules.", "Magnetism: antiferromagnetic, with no net moment. Spins are opposed in half of the Cu–Cu pairs at 2.78 Å. The spins form (001) layers 2.8 Å apart, two up and two down. The moments within atomic spheres, whose radii are about 0.4 of each atom's shortest bond and so grow with it, are Cu ±0.61; O2 ±0.14 and 0.00 μB.", "This is the lowest state found from 11 collinear starts. On the structure relaxed from parallel spins, rougher runs with fewer k-points give the states these energies in meV per Cu, by the share of Cu–Cu pairs that are opposed: this order (half at 2.78 Å and none at 6.13 Å), −0.6; half at 2.78 Å and half at 6.13 Å, −0.6; half at 2.78 Å and all at 6.13 Å, −0.5; parallel, 0; all at 2.78 Å and all at 6.13 Å, +6.9. With each relaxed and with the full k-points, this state lies 2.6 meV per Cu below parallel spins. The list leaves out further states, from +1.7 up.", "This order strains the crystal by up to 1.4% and shifts atoms by up to 0.05 Å, which is averaged out in the structure above.", "Band gap (PBEsol): 0.89 eV, direct. That is in the zone of the magnetic cell, which is twice as large as the crystal's primitive cell and folds its bands."]}, "run_times": {"this_calculation": ["PBEsol single point, 10 runs: from 7 s (28 atoms, 24 k-points, light settings) to 77 s (28 atoms, 24 k-points, spin-polarised, light settings) on 4 vCPUs, summing to 5.9 min.", "PBEsol single point, 4 runs (spin-polarised): from 12 s (56 atoms, 16 k-points, light settings) to 23 s (28 atoms, 128 k-points) on 16 vCPUs, summing to 63 s.", "PBEsol relaxation, 6 runs (spin-polarised): from 11 s (28 atoms, 90 k-points, 2 steps) to 2.0 min (56 atoms, 36 k-points, 10 steps) on 16 vCPUs, summing to 5.2 min.", "PBEsol single point with band energies, 4 runs (56 atoms, 64 k-points, spin-polarised): from 31 s (bands at 4 k-points) to 5.0 min (bands at 66 k-points) on 16 vCPUs, summing to 8.0 min.", "Together these used 4.2 vCPU-hours."]}}